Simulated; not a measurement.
{"step": "HCN* → CN* + H*", "covered_by": "Al*, 16 in the cell, or 15.6 a nm²", "face": "IrAl(110)", "about": "Part of a network of reactions for the thermal atomic layer deposition of IrAl on itself. The slab was cut from the crystal at rev-vdW-DF2's lattice (a = 3.006 Å), and is 6.5 Å thick, with its lowest 50% of atoms held and Al and Ir outermost. In rev-vdW-DF2 it had the lowest surface energy, by only 1 to 3%, of 8 endings of 5 low-index faces that aren't polar, each in its smallest cell, at chemical potentials midway between those of the film's equilibria with its two neighbouring solids. In rev-vdW-DF2's tests of this slab with Cl, CO and an adatom, a finer k-mesh than the energies' moved an energy of adsorption by up to 0.04 eV (2.2%), a wider cell (where the site was the same) by 0.02 eV (1.0%), and more held layers by 0.08 eV (4.1%), where the percentages are of those energies' mean size.", "method": "Plane-wave PAW DFT in our DFT code. rev-vdW-DF2 made the structures and vibrations, from starts that learned potentials proposed, and r²SCAN+rVV10, optB88-vdW and RPBE are single points on those structures. optB88-vdW is close kin to rev-vdW-DF2, so their agreement shows little. RPBE has no dispersion, so it binds large fragments too weakly, to the slab and to each other. A star marks what is adsorbed. Energies are electronic, with no zero-point energy unless they say so. PET-MAD ran with D3 dispersion. The slab is Al32Ir32, with its lowest 32 atoms held, in a cell of 1.02 nm² by 27.5 Å, with a dipole correction. Its k-mesh is 2×2 shifted for structures and 3×3 for energies, which are extrapolated from a Gaussian smearing of 0.2 eV. Each energy had a search for lower electronic states. rev-vdW-DF2's also tested for a magnet, and the other methods have spin only where it found one. In a bond or a structure the slab's atoms are marked (s) and the layer's (l), and z is from the slab's highest atom under the layer alone. Atoms count as bonded within 1.22 times the sum of their covalent radii plus 0.1 Å, and hollows of different stacking aren't told apart. Wavenumbers are with the slab held still, so by the reduced mass the stretch of a bond to one of its atoms is too low, by up to about half where that atom is much the lighter. The layer is held still too, so the stretch of a heavy atom's bond to one of its light atoms can be several times too low. The layer serves as the surface. Its atoms stay near their places in the lowest arrangement found in which all touch the slab, and none of the slab's moves by over about 1.8 Å. Each energy is taken against that layer alone. Whatever the equation names is added to the whole layer. Whether such a layer would form, or last at a process's temperature, isn't tested here. Each reactant and product is at its lowest found, in a cell of its own with the whole layer.", "the_layer_alone_in_rev-vdW-DF2": {"copies_by_their_bonds": {"Al to 1 Al and 2 Ir": 8, "Al to 2 Al and 1 Ir": 8}, "contacts_of_bonding_length_between_copies": {"Al–Al": 48}}, "search": "The learned potential PET-MAD began 18 scans and 40 guesses with the bonds half made, and refined the lowest. DFT tried 2 of its lowest paths, and a lower one may exist. Moves between sites are taken to be faster than the step.", "known_errors": ["Against 15 barriers of small molecules on Ru, Rh, Ir and NiAl, derived from measurements (three are those of functionals that match molecular beams, one of them RPBE), the mean absolute error was 0.41 eV (46% of the mean size) in rev-vdW-DF2, 0.50 (55%) in r²SCAN+rVV10, 0.35 (39%) in optB88-vdW and 0.16 (18%) in RPBE. On average rev-vdW-DF2 put the 7 from the gas 0.56 eV (77%) too low, the 5 splittings on the surface 0.29 eV (31%) too low and the 3 recombinations 0.28 eV (22%) too high. In rev-vdW-DF2, 29 differences between them of over 0.2 eV (0.87 on average) were 58% off, and 86% had the right sign. So rev-vdW-DF2 missed our pass mark (0.2 eV and 25%, with differences under 50% off and 85% right in sign). RPBE met it. Trends between faces are barely tested. No measured case had a halogen, a precursor or a large ligand, or was on Mo or a silicide.", "That check is of clean faces. Among spectators only two values were checked, water's binding among O on Ru and CO's barrier to burning among O on Rh (with 0.44 of a layer, against the measured 0.5), and the mean absolute error was 0.18 eV (20% of the mean size) in rev-vdW-DF2, 0.33 (37%) in r²SCAN+rVV10, 0.18 (21%) in optB88-vdW and 0.27 (30%) in RPBE. These are too few for a pass.", "A lower arrangement may exist. A fragment that is no step's reactant has seldom had such a start.", "Of 161 random states and tops on covered faces, a search twice as long from another seed found one lower by over 0.1 eV for 29 (18%), by 1.12 eV at most, and only a higher one for 25. It found one for 1 of the 2 that had none.", "In 14 random cases with no spin in the narrower cells, VASP's r²SCAN+rVV10 gave the saddles' heights over their two ends within 0.008 eV of this program's on average (1.0% of their mean size), and 0.04 eV at worst."], "outcome": "The top is a saddle that was converged on DFT's forces, with a negative curvature along its mode. DFT relaxations from its two sides gave the structures before and after it. Those could stop at 0.05 eV/Å, so either may be a shelf and no true minimum.", "top_above_the_reactants_eV": {"covered": {"rev-vdW-DF2": 1.83, "r²SCAN+rVV10": 1.81, "optB88-vdW": 1.89, "RPBE": 1.73, "range": "0.16 eV, 9% of their mean size (0.08 eV without RPBE)"}, "clean": {"rev-vdW-DF2": 0.9, "r²SCAN+rVV10": 1.03, "optB88-vdW": 0.81, "RPBE": 0.72}}, "top_above_the_free_molecule_eV": {"covered": {"rev-vdW-DF2": 0.12, "r²SCAN+rVV10": -0.15, "optB88-vdW": 0.07, "RPBE": 1.02, "range": "1.17 eV, 344% of their mean size (0.27 eV without RPBE)", "signs": "differ"}, "clean": {"rev-vdW-DF2": -0.35, "r²SCAN+rVV10": -0.51, "optB88-vdW": -0.28, "RPBE": 0.22}}, "top_above_the_products_eV": {"covered": {"rev-vdW-DF2": 0.93, "r²SCAN+rVV10": 0.66, "optB88-vdW": 1.03, "RPBE": 1.55, "range": "0.89 eV, 85% of their mean size (0.37 eV without RPBE)"}, "clean": {"rev-vdW-DF2": 1.32, "r²SCAN+rVV10": 1.42, "optB88-vdW": 1.33, "RPBE": 1.31}}, "reaction_energy_eV": {"covered": {"rev-vdW-DF2": 0.9, "r²SCAN+rVV10": 1.15, "optB88-vdW": 0.86, "RPBE": 0.18, "range": "0.97 eV, 126% of their mean size (0.29 eV without RPBE)", "signs": "agree"}, "clean": {"rev-vdW-DF2": -0.41, "r²SCAN+rVV10": -0.39, "optB88-vdW": -0.52, "RPBE": -0.59}}, "rise_of_the_top_from_the_clean_face_eV": {"rev-vdW-DF2": 0.47, "r²SCAN+rVV10": 0.36, "optB88-vdW": 0.35, "RPBE": 0.8, "range": "0.45 eV, 91% of their mean size (0.12 eV without RPBE)", "signs": "agree"}, "rates": {"about": "By transition-state theory, at kT/h over the highest in free energy of the top and the two sides, with no tunnelling, diffusion or count of equivalent paths. Where two fragments meet, a constant is per site, and is to be multiplied by both coverages. The adsorbate's atoms vibrate harmonically on a rigid slab, with imaginary modes and those under 50 cm⁻¹ raised to that, which understates the entropy of what is loosely bound. They leave out the layer's own vibrations and the entropy of its arrangements.", "°C": [200, 300, 400], "forward": {"rev-vdW-DF2_zero_point_change_to_the_top_eV": -0.15, "rev-vdW-DF2_prefactor_over_the_top_at_300_°C_per_s": "8.8e+12", "log10_rate_constant_per_s": {"rev-vdW-DF2": [-5.0, -1.8, 0.4], "r²SCAN+rVV10": [-4.8, -1.7, 0.5], "optB88-vdW": [-5.7, -2.4, -0.1], "RPBE": [-3.9, -0.9, 1.2], "range": [1.8, 1.5, 1.3], "range_without_RPBE": [0.9, 0.7, 0.6]}}, "backward": {"rev-vdW-DF2_zero_point_change_to_the_top_eV": -0.04, "rev-vdW-DF2_prefactor_over_the_top_at_300_°C_per_s": "1.5e+11", "log10_rate_constant_per_s": {"rev-vdW-DF2": [1.7, 3.3, 4.5], "r²SCAN+rVV10": [4.6, 5.7, 6.5], "optB88-vdW": [0.6, 2.4, 3.7], "RPBE": [-4.9, -2.1, -0.2], "range": [9.5, 7.8, 6.7], "range_without_RPBE": [4.0, 3.3, 2.8]}}, "from_the_gas": {"about": "Of an ideal gas that is trapped at every collision, and then either leaves or takes this step, on 15 sites a nm².", "collisions_per_site_and_s_at_10_Pa": [16000.0, 14000.0, 13000.0], "log10_chance_per_collision": {"rev-vdW-DF2": [-4.3, -4.2, -4.1], "r²SCAN+rVV10": [-1.4, -1.8, -2.1], "optB88-vdW": [-3.8, -3.8, -3.8], "RPBE": [-13.8, -12.1, -10.8], "range": [12.4, 10.3, 8.7], "range_without_RPBE": [2.9, 2.4, 2.0]}}}, "in_rev-vdW-DF2": {"apart": {"HCN*": "C to 3 Al; N to 4 Al", "CN*": "C to 1 Al", "H*": "H to 2 Al"}, "along_the_path": {"before": {"eV_against_the_top_on_the_structures_mesh": -1.71, "parting_C1–H2_Å": 1.1, "bonded": "C to 3 Al; N to 2 Al"}, "top": {"eV_against_the_top_on_the_structures_mesh": 0.0, "parting_C1–H2_Å": 1.74, "bonded": "C to 3 Al; H to 1 Al; N to 2 Al"}, "after": {"eV_against_the_top_on_the_structures_mesh": -0.77, "parting_C1–H2_Å": 2.8, "bonded": "C to 3 Al; H to 2 Al; N to 2 Al"}}, "at_the_top": {"bonds_to_the_slab_Å": {"C1–Al(l)": [1.96, 1.98, 2.22], "H2–Al(l)": [1.74], "N3–Al(l)": [1.88, 1.92]}, "own_bonds_Å": {"C1–N3": 1.35}, "bader_charge_e": "not given, as its basins were doubtful", "work_function_eV": {"the_layer_alone": 4.38, "with_it": 4.39}, "wavenumbers_cm-1": "1051i 310 349 467 502 515 581 1146 1391", "structure_Å": "C1 0.00 0.00 2.87; H2 1.44 -0.69 3.56; N3 -1.23 0.15 3.41; Al(l) 1.16 -1.33 1.97; Al(l) 0.75 1.66 2.15; Al(l) -1.70 -1.35 2.38; Al(l) -2.06 1.34 2.15"}}, "notes_on_the_results": {"doubts": ["CN* moves an atom of the slab or the layer by 0.93 Å, so it doesn't simply lie on the face as that was cut."]}, "run_times": ["a search for a fragment's layers with the learned potential PET-MAD (84 atoms): 885 s on 16 vCPUs (AMD EPYC).", "anneals by molecular dynamics, and relaxations with a learned potential, and not DFT (80 atoms): 128 s on one shared H100.", "relaxations with a learned potential, and not DFT (80 atoms): 1 s on one shared H100.", "rev-vdW-DF2 relaxation of a slab in our DFT code, 4 runs (80 atoms): 37 to 48 s each on 16 vCPUs (AMD EPYC).", "rev-vdW-DF2 single point on a slab in our DFT code, with a search for lower electronic states, 4 runs (80 to 83 atoms): 26 to 540 s each on 16 vCPUs (AMD EPYC, Intel Xeon).", "a search for a fragment's poses with the learned potential PET-MAD (83 atoms): 178 s on 16 vCPUs (AMD EPYC).", "a search for a step's saddles with the learned potential PET-MAD (83 atoms): 969 s on 16 vCPUs (Intel Xeon).", "rev-vdW-DF2 search for a saddle and its ends in our DFT code, with the learned potential PET-MAD choosing the steps (83 atoms): 468 s on 16 vCPUs (AMD EPYC).", "r²SCAN+rVV10 single point on a slab in our DFT code, with a search for lower electronic states, 2 runs (80 to 83 atoms): 89 to 263 s each on 16 vCPUs (AMD EPYC, Intel Xeon).", "optB88-vdW single point on a slab in our DFT code, with a search for lower electronic states, 2 runs (80 to 83 atoms): 41 to 47 s each on 16 vCPUs (AMD EPYC).", "RPBE single point on a slab in our DFT code, with a search for lower electronic states, 2 runs (80 to 83 atoms): 32 to 92 s each on 16 vCPUs (AMD EPYC, Intel Xeon).", "rev-vdW-DF2 force constants of an adsorbate by finite differences in our DFT code (83 atoms): 188 s on 16 vCPUs (AMD EPYC)."]}